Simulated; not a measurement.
{"formula": "Rb2NaInI4", "space_group": "P2/m", "property": "band gap", "method": {"name": "HSE06, without phonons or spin–orbit coupling, but for the values that name the coupling", "program": "dft", "known_error": "In our tests on 31 oxides and halides of Zn, Cd, Ga, In, Ge, Sn or Sb, HSE06's gap was nearly always narrower than the measured one, by 0.55 eV on average."}, "notes": ["The change that spin–orbit coupling makes to the gap is from HSE06 made self-consistent with it.", "Coordinates of k are in the reciprocal axes of the conventional cell."], "structure": {"cell": {"a": 8.558, "b": 4.914, "c": 8.619, "beta": 109.07}, "sites": [["Rb", "1a", 0, 0, 0], ["Rb", "1f", 0, 0.5, 0.5], ["Na", "1e", 0.5, 0.5, 0], ["In", "1g", 0.5, 0, 0.5], ["I", "2m", 0.2783, 0, 0.7702], ["I", "2n", 0.2723, 0.5, 0.2446]], "relaxed_in": "r²SCAN+rVV10", "starting_structure": "a calculated one from the Alexandria database"}, "values": {"band_gap_eV": 3.39, "gap_type": "indirect", "valence_top_at": "zone-boundary point k = (0, 0, 0.5)", "conduction_bottom_at": "zone-boundary point k = (0.5, 0, 0)", "least_direct_gap_eV": 3.53, "least_direct_gap_at": "zone-boundary point k = (0, 0, 0.5)", "band_gap_with_spin_orbit_eV": 3.3, "least_direct_gap_with_spin_orbit_eV": 3.44}, "ground_state": {"method": "r²SCAN+rVV10", "program": "dft", "energy_above_hull_meV_per_atom": 38, "band_gap_eV": 2.97, "band_gap_with_spin_orbit_eV": 2.89, "magnetic_order": "none"}, "run_times": {"this_property": ["HSE06 single point with band energies, 2 runs (8 atoms): 12 s (12 k-points, bands at 2 k-points) and 20 s (45 k-points, bands at 8 k-points) on 16 vCPUs (Intel Xeon).", "HSE06+SOC single point with band energies (8 atoms, 12 k-points, bands at 2 k-points): 41 s on 16 vCPUs (AMD EPYC).", "Together these used 19 vCPU-minutes."]}}